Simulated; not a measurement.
{"formula": "AgHg2AsO4", "space_group": "Pbam", "property": "orbital make-up of the electronic states", "method": {"name": "r²SCAN, with Löwdin's projections of the states", "program": "our DFT code", "known_error": "In our tests on 61 crystals, our DFT code and VASP agreed within 0.05 eV on a centre and 1 point on a share nine times in ten, but another choice of orbitals often changes a share by 10 to 60% of itself, and typically moves a centre by 0.1 eV, or by 0.3 for an early metal's d and 0.7 for a metal's p."}, "notes": ["Our DFT code projects the states on free atoms' orbitals, made orthogonal by Löwdin's method, and our own script averages over energy, so counts and shares are approximate.", "A shell's centre is the mean energy of the middle 80% of its filled states, over all its element's atoms, and its marks are the means around their 10% and 90% points. Its count includes its share of the bonds, so a formally empty shell has one too.", "What a shell has below the lowest energy that is counted, as in the 2s bands of N, O and F, is left out, so its count can be short.", "Energies are from the valence-band top, and states are counted down to −12 eV, or −17 for Hg 5d and As 4s. A shell may have gaps between its marks, so its centre is a mean and needn't be a level. Weight in a distant band can pull a mark far out, and the centre too.", "The shares of the highest filled and the lowest empty state are means over any states that are degenerate with them. Those within 0.3 eV can differ, since a flatter band nearby can outweigh that state.", "These states are calculated without spin–orbit coupling, which would split Hg 5d.", "The remaining notes are on the crystal's structure and ground state.", "r²SCAN puts Cu's and Ag's filled d levels too high, so such a compound's gap is typically 0.8 to 1.5 eV too narrow, and can close."], "caution": "Some of these results are doubtful; see the notes after them.", "values": {"filled_shells": {"Ag 4d": {"electrons_per_atom": 9.9, "centre_eV": -2.66, "lower_mark_eV": -4.3, "upper_mark_eV": -1.2}, "Hg 5d": {"electrons_per_atom": 9.9, "centre_eV": -5.72, "lower_mark_eV": -6.9, "upper_mark_eV": -3.7}, "As 4s": {"electrons_per_atom": 0.5, "centre_eV": -9.1, "lower_mark_eV": -9.5, "upper_mark_eV": -6.4}, "As 4p": {"electrons_per_atom": 1.2, "centre_eV": -5.08, "lower_mark_eV": -6.8, "upper_mark_eV": -2.6}, "O 2p": {"electrons_per_atom": 5.1, "centre_eV": -3.03, "lower_mark_eV": -6.8, "upper_mark_eV": -1.0}}, "shares_within_0.3_eV_of_the_valence_band_top_percent": {"O 2p": 39, "Ag 4d": 14, "Hg 5d": 2, "the rest": 45}, "shares_within_0.3_eV_of_the_conduction_band_bottom_percent": {"O 2p": 9, "As 4s": 7, "Hg 5d": 4, "Ag 4d": 3, "As 4p": 1, "the rest": 76}, "shares_of_the_highest_filled_state_percent": {"O 2p": 40, "Ag 4d": 12, "Hg 5d": 1, "the rest": 47}, "shares_of_the_lowest_empty_state_percent": {"As 4s": 8, "O 2p": 6, "Hg 5d": 4, "Ag 4d": 3, "As 4p": 1, "the rest": 79}}, "structure": {"cell": {"a": 8.778, "b": 9.621, "c": 6.3}, "sites": [["Ag", "4g", 0.0296, 0.1445, 0], ["Hg", "8i", 0.2414, 0.969, 0.2099], ["As", "4h", 0.0366, 0.7124, 0.5], ["O", "4h", 0.119, 0.8718, 0.5], ["O", "4h", 0.1722, 0.5847, 0.5], ["O", "8i", 0.0617, 0.3029, 0.2706]], "relaxed_in": "r²SCAN", "starting_structure": "a measured one from the Crystallography Open Database"}, "ground_state": {"method": "r²SCAN", "program": "our DFT code", "energy_above_hull_meV_per_atom": 0, "magnetic_order": "none"}, "notes_on_the_results": {"notes": ["The rest of the states lies in shells that aren't named, such as most elements' outer s, or in no orbital, as between the atoms. At the valence-band top and conduction-band bottom it is so large that the named shells are a poor description. Most metals' empty p shells aren't projected on, so their neighbours' counts and shares take in part of that weight."]}, "run_times": {"this_property": ["Our DFT code, r²SCAN single point with density of states (32 atoms, 36 k-points, 378-point k-mesh for the density of states): 68 s on 16 vCPUs (AMD EPYC)."]}}